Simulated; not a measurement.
{"series": "Loss of dmp from M(dmp) as a radical, in the gas", "what_changes": "the central atom, M", "about": "These values are gathered from the members' own records, and the series may have further members that aren't given here. A pair of members is compared in the methods that have both. The methods disagree on it if two put it in opposite orders, each by more than any stated margin, and it's otherwise too close to tell if one is within that margin. Signs are counted likewise. A percentage is null where the mean size is within the margin. Agreement between methods doesn't show that they're right.", "quantities": [{"quantity": "the reaction's enthalpy at 298 K, in kJ/mol", "methods_and_checks": [{"for": ["Li(dmp)", "Ga(dmp)", "In(dmp)"], "about": "Single points, in Gaussian bases, on PBE0-D3(BJ) structures, with shared vibrational and spin–orbit terms. CCSD(T) is in a triple-zeta basis, with MP2's correction to quadruple zeta. A member may never have been made. The check that follows covers only the members that are marked as within it. On 36 measured main-group bond enthalpies (nearly all to H, halogens or alkyls, and none of them to Ga or In), ωB97M-V is off by a mean of 10 kJ/mol (3.1%), and passes the marks that were set beforehand."}, {"for": ["Cu(dmp)", "Ag(dmp)"], "about": "Single points, in Gaussian bases, on PBE0-D3(BJ) structures, with shared vibrational and spin–orbit terms. CCSD(T) is in a triple-zeta basis, with MP2's correction to quadruple zeta. A member may never have been made. The check that follows covers only the members that are marked as within it. On 30 measured transition metals' bond enthalpies (nearly all to F, Cl or methyl, and none of them to Zr or Hf), ωB97M-V is off by a mean of 18 kJ/mol (4.8%), and passes the marks that were set beforehand."}], "members": [{"member": "Li(dmp)", "ωB97M-V": 247.4, "PBE0-D3(BJ)": 222.5, "r²SCAN-D4": 213.2, "ωB97M(2)": 241.0, "CCSD(T)": 245.3}, {"member": "Cu(dmp)", "note": "ωB97M-V's reaction energy is 30 kJ/mol below CCSD(T)'s 284 (both electronic), so the main value is unsure. The DFT code warned of Cu in CCSD(T) (reference not lowest), so that method's value is less sure.", "ωB97M-V": 247.4, "PBE0-D3(BJ)": 228.7, "r²SCAN-D4": 248.9, "ωB97M(2)": 266.5, "CCSD(T)": 277.3}, {"member": "Ag(dmp)", "ωB97M-V": 179.5, "PBE0-D3(BJ)": 164.0, "r²SCAN-D4": 168.8, "ωB97M(2)": 181.6, "CCSD(T)": 187.0}, {"member": "Ga(dmp)", "ωB97M-V": 286.1, "PBE0-D3(BJ)": 280.8, "r²SCAN-D4": 275.3, "ωB97M(2)": 295.2, "CCSD(T)": 292.5}, {"member": "In(dmp)", "note": "In has a degenerate ground state, whose spin–orbit lowering (about 19 kJ/mol to first order) is treated only roughly, and may be missed in part or wholly. Every method shares that error.", "ωB97M-V": 240.3, "PBE0-D3(BJ)": 231.9, "r²SCAN-D4": 225.1, "ωB97M(2)": 246.7, "CCSD(T)": 243.3}], "agreement": {"margin": 4.0, "all methods": {"on_each_member's_sign": {"agree": 5, "disagree": 0}, "on_each_pair's_order": {"agree": 7, "disagree": 1, "too_close_to_tell": 2}}, "PBE0-D3(BJ) against ωB97M-V": {"on_each_member's_sign": {"agree": 5, "disagree": 0}, "on_each_pair's_order": {"agree": 7, "disagree": 1, "too_close_to_tell": 2}, "mean_difference": -14.6, "mean_absolute_difference_as_percent_of_the_mean_size": 6.1, "mean_absolute_difference_in_changes_between_members_as_percent_of_their_mean_size": 22.5}, "r²SCAN-D4 against ωB97M-V": {"on_each_member's_sign": {"agree": 5, "disagree": 0}, "on_each_pair's_order": {"agree": 8, "disagree": 1, "too_close_to_tell": 1}, "mean_difference": -13.9, "mean_absolute_difference_as_percent_of_the_mean_size": 6.0, "mean_absolute_difference_in_changes_between_members_as_percent_of_their_mean_size": 34.5}, "ωB97M(2) against ωB97M-V": {"on_each_member's_sign": {"agree": 5, "disagree": 0}, "on_each_pair's_order": {"agree": 8, "disagree": 1, "too_close_to_tell": 1}, "mean_difference": 6.06, "mean_absolute_difference_as_percent_of_the_mean_size": 3.6, "mean_absolute_difference_in_changes_between_members_as_percent_of_their_mean_size": 26.3}, "CCSD(T) against ωB97M-V": {"on_each_member's_sign": {"agree": 5, "disagree": 0}, "on_each_pair's_order": {"agree": 8, "disagree": 0, "too_close_to_tell": 2}, "mean_difference": 8.94, "mean_absolute_difference_as_percent_of_the_mean_size": 4.1, "mean_absolute_difference_in_changes_between_members_as_percent_of_their_mean_size": 31.1}}}]}